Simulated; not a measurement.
{"formula": "Y2ScN3", "space_group": "P-3m1", "property": "point defect", "of": {"defect": "Sc on Y's site"}, "method": {"name": "r²SCAN supercell at one k-point, searched from several starting structures in PBEsol, relaxed in VASP, given its energies by single points in our DFT code, corrected for its size, and set against HSE06's band edges", "program": "VASP 6.6.1 for the supercells' structures, with our DFT code for their energies, our DFT code for the band edges and the permittivity, and pydefect 0.10.1 for the correction", "known_error": "This sort of defect wasn't checked systematically, but donors' levels deeper than 0.1 eV were 0.4 eV from measured ones on average, and anion vacancies' 0.6 eV; formation energies were 0.5 eV off for Schottky and Frenkel pairs, nearly all in halides, and a like calculation of neutral oxygen vacancies was 0.8 eV off. All those tests but the oxygen vacancies' had VASP's energies for the supercells, and not our DFT code's. The cells weren't relaxed again in our DFT code, which would usually change the energies only slightly."}, "notes": ["Charges from +2 to −2 were calculated, in a supercell of 54 atoms whose images lie 10.1 Å apart. There, at one mean-value k-point, away from Γ, VASP relaxed 17 defect structures with PBEsol, and then, with r²SCAN, the best at each charge that the defect held. A relaxation stops, often at its first step in the second functional, once it is predicted to gain under 4 meV more in the first or 8 meV in the second, and that gain is counted. One that runs out of steps may have up to 50 meV left. The size correction (after Kumagai and Oba) uses a static permittivity of 67 to 70 by axis.", "Where Sc has a partly filled d or f shell, its levels are less sure, since r²SCAN misplaces such a shell.", "An electron that might trap itself beside it wasn't sought. Only the nearest neighbours are listed, so longer bonds may be left out."], "caution": "Some of these results are doubtful; see the notes after them.", "structure": {"cell": {"a": 3.373, "c": 8.256}, "sites": [["Y", "2d", "1/3", "2/3", 0.3266], ["Sc", "1a", 0, 0, 0], ["N", "1b", 0, 0, 0.5], ["N", "2d", "1/3", "2/3", 0.8458]], "relaxed_in": "r²SCAN", "starting_structure": "a calculated one from the Open Quantum Materials Database"}, "values": {"host_band_gap_eV": 0.99, "stable_charges": [0], "transition_levels": [], "formation_energy_with_fermi_level_at_valence_band_top_eV": {"0": 0.23}, "formation_energy_with_fermi_level_in_mid_gap_eV": 0.23, "growth_for_these_energies": {"favours_the_defect": "most", "chemical_potentials_from_elements_at_0_K_eV": {"Sc": -3.33, "Y": -2.89}, "in_equilibrium_with": ["the phases into which the crystal would decompose, in its place", "solid ScN from the Materials Project", "solid YN from the Materials Project"]}}, "ground_state": {"method": "r²SCAN", "program": "our DFT code", "energy_above_hull_meV_per_atom": 51, "magnetic_order": "none"}, "notes_on_the_results": {"notes": ["Aligned by the mean electrostatic potential, HSE06's valence-band top lies 0.45 eV below r²SCAN's, and its conduction-band bottom 0.07 eV above r²SCAN's, whose gap is 0.46 eV with the supercell's settings. Unless it is said below, a deep level stays put while those edges move, so its depth changes by that edge's shift.", "The formation energies and levels are from single points in our DFT code with r²SCAN, at the same k-point, on the structures that VASP relaxed: the perfect cell's and the defect's at charges of +2 and 0. The elements' energies are our DFT code's too, as the chemical potentials are. The structures, the spins and the orbitals that decide which states count are VASP's. So are r²SCAN's own gap and band edges above.", "The defect is neutral at every Fermi level, with no level in the gap.", "At a charge of 0, it has 6 N at 2.35 Å, where Y had 6 N at 2.41 Å.", "These energies put the crystal 51 meV per atom above its competing phases of other formulas, so it is taken as level with them, which narrows the chemical potentials' range or fixes them.", "With the Fermi level at the valence-band top, the formation energy is 2.29 eV at a charge of +2. By these runs that charge is never stable, and in a larger cell the defect may not keep it.", "N₂ is taken as no richer than at 1000 K and 1 bar, and all else is at 0 K. No growth is in equilibrium with so unstable a crystal. Its own atoms' chemical potentials are on average 0.05 eV higher than those that are used, and one element's may be many times that, which would shift the formation energies, but not the levels.", "The remaining notes are on the crystal's structure and ground state.", "In r²SCAN, a gap as narrow as this crystal's is often half the real one, or less."]}, "run_times": {"this_property": ["Our DFT code, r²SCAN single point, 4 runs: from 4 s (6 atoms, 144 k-points) to 28 s (54 atoms, 1 k-point) on 4 vCPUs (Intel Xeon), summing to 80 s.", "Our DFT code, HSE06 single point with band energies (6 atoms, 243 k-points, bands at 1 k-point): 21 s on 16 vCPUs (AMD EPYC).", "Our DFT code, r²SCAN single point with band energies (6 atoms, 243 k-points, bands at 4 k-points): 7 s on 4 vCPUs (Intel Xeon Platinum 8488C).", "Our DFT code, r²SCAN DFPT Γ-point phonons, permittivity and Born charges with their ground state (6 atoms, 243 k-points, 1,125-point k-mesh for the density and further k-points of its own for the field's response): 87 s on 4 vCPUs (AMD EPYC 9R45).", "pydefect, finite-size charge corrections, 15 runs: 1 to 3 s each on 4 vCPUs (AMD EPYC), summing to 26 s.", "Its runs, timed or not, include those on the perfect crystal, and any on an element, but not those behind its hull of competing phases."]}}